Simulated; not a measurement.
{"formula": "Pd7AuGa2", "space_group": "I4/mmm", "property": "Bader charges", "method": {"name": "r²SCAN, with Bader's analysis of the density", "program": "our DFT code", "known_error": "In our tests on over 100 crystals, our DFT code's and VASP's mean charges of an element differed by 0.01 e in the median, and by about 0.3 e at most, in perchlorates, where our DFT code's match a calculation with all the electrons."}, "notes": ["Sites are numbered by element in the order of the structure's list, and are given only where an element's atoms differ by 0.05 e or more.", "A Bader charge is not an oxidation state: in a salt it's usually smaller, and in an alloy it also counts how the atoms share the space.", "Our own script averages the atoms' charges, and gives any maximum of the density on a bond between two like atoms of a non-metal or metalloid to those atoms.", "Electrons between the atoms, as in an electride, count as an atom's unless the density has a maximum there.", "The values leave out spin–orbit coupling."], "structure": {"cell": {"a": 4.048, "c": 19.54}, "sites": [["Pd", "2a", 0, 0, 0], ["Pd", "4d", 0, 0.5, 0.25], ["Pd", "8g", 0, 0.5, 0.1005], ["Au", "2b", 0, 0, 0.5], ["Ga", "4e", 0, 0, 0.1741]], "relaxed_in": "r²SCAN", "starting_structure": "a calculated one from the Alexandria database"}, "values": {"mean_charges_e": {"Pd": -0.17, "Au": -0.17, "Ga": 0.68}, "charges_of_unlike_sites_e": {"Pd1": -0.01, "Pd2": -0.3, "Pd3": -0.15}, "mean_basin_volumes_Å3": {"Pd": 17.1, "Au": 17.9, "Ga": 11.2}}, "ground_state": {"method": "r²SCAN", "program": "our DFT code", "energy_above_hull_meV_per_atom": 70, "magnetic_order": "none"}, "run_times": {"this_property": ["Our DFT code, r²SCAN single point with Bader charges (10 atoms, 576 k-points): 48 s on 4 vCPUs (Intel Xeon)."]}}